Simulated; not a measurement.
{"formula": "Ti3WGa2", "space_group": "P4/mmm", "property": "plasma frequency and Fermi velocity", "method": {"name": "r²SCAN", "program": "The DFT code and BoltzTraP2 26.3.1", "known_error": "In our tests on 28 metals, its plasma frequencies missed the measured ones by 13% in the median and were mostly too high, most of all in the magnets Fe and FeSn, at 1.7 and 2.6 times the measured."}, "notes": ["BoltzTraP2 interpolated the bands from 198 irreducible k-points. The sums over the Fermi surface are at 300 K, without spin–orbit coupling. The plasma frequency is Drude's, unscreened. All electrons are taken to have one mean free path λ, which isn't calculated. Correlations that make electrons heavier are left out.", "These are the figures of the magnetic order that is given, and can change much with that order.", "The remaining notes are on the crystal's structure and ground state.", "r²SCAN can give a metal moments that are too large, or that the real one lacks, and can choose the wrong order."], "caution": "The crystal's structure or ground state is in some doubt; see the notes after the results.", "structure": {"cell": {"a": 3.242, "c": 9.009}, "sites": [["Ti", "1a", 0, 0, 0], ["Ti", "2g", 0, 0, 0.3365], ["W", "1d", 0.5, 0.5, 0.5], ["Ga", "2h", 0.5, 0.5, 0.1746]], "relaxed_in": "r²SCAN", "starting_structure": "a calculated one from the Alexandria database"}, "values": {"plasma_frequency_eV": 2.86, "rms_fermi_velocity_1e5_m_per_s": 3.39, "resistivity_times_mean_free_path_1e-16_ohm_m2": 21.5, "lowest_plasma_frequency_eV": 1.83, "highest_plasma_frequency_eV": 3.26, "resistivity_times_mean_free_path_along_best_axis_1e-16_ohm_m2": 17.1, "resistivity_times_mean_free_path_along_worst_axis_1e-16_ohm_m2": 45.1, "spin_polarisation_of_current_percent": -7}, "ground_state": {"method": "r²SCAN", "program": "dft", "energy_above_hull_meV_per_atom": 42, "magnetic_order": "ferromagnetic", "kind_of_order_is_decided_in_this_method": false}, "notes_on_the_results": {"notes": ["The plasma frequency is 3.26 eV in the ab plane and 1.83 along c, with a root mean square of 2.86.", "The resistivity times λ is 17.1 × 10⁻¹⁶ Ω m² in the ab plane and 45.1 along c, with a harmonic mean of 21.5.", "The mean plasma frequency is 1.95 eV for the majority spin and 2.10 eV for the minority spin, which add in squares. In these sums the two spins have 0.19 and 0.24 states per eV and atom, with root-mean-square velocities of 3.43 and 3.36 × 10⁵ m/s. With one relaxation time, the current's spin polarisation is 7%, in favour of the minority spin.", "The remaining notes are on the crystal's structure and ground state.", "The magnetic order is undecided, since the lowest states are too close to rank with confidence."]}, "run_times": {"this_property": ["r²SCAN single point with band energies, 3 runs (6 atoms, 1,024 k-points, spin-polarised): from 10 s (bands at 90 k-points) to 18 s (bands at 320 k-points) on 16 vCPUs (AMD EPYC), summing to 42 s.", "BoltzTraP2, band interpolation and Boltzmann transport, 2 runs (6 atoms, 13 bands): 6 s (90 irreducible k-points) and 7 s (198 irreducible k-points) on 4 vCPUs (AMD EPYC).", "Together these used 12 vCPU-minutes."]}}